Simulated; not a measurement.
{"formula": "C15H15N3O5", "space_group": "P-1", "property": "Bader charges", "method": {"name": "r²SCAN+rVV10, with Bader's analysis of the density", "program": "our DFT code", "known_error": "In our tests on over 100 crystals, our DFT code's and VASP's mean charges of an element differed by 0.01 e in the median, and by about 0.3 e at most, in perchlorates, where our DFT code's match a calculation with all the electrons."}, "notes": ["Sites are numbered by element in the order of the structure's list, and are given only where an element's atoms differ by 0.05 e or more.", "A Bader charge is not an oxidation state: in a salt it's usually smaller, and in an alloy it also counts how the atoms share the space.", "Our own script averages the atoms' charges, and gives any maximum of the density on a bond between two like atoms of a non-metal or metalloid to those atoms.", "The remaining notes are on the crystal's structure and ground state.", "In a crystal of molecules, the gap in r²SCAN+rVV10 was typically 35 to 45% narrower than by G₀W₀ in our tests."], "values": {"mean_charges_e": {"C": 0.49, "H": 0.19, "O": -1.25, "N": -1.33}, "charges_of_unlike_sites_e": {"C1": -0.02, "C2": 0.98, "C3": 0.52, "C4": -0.02, "C5": 1.53, "C6": 0.02, "C7": -0.02, "C8": 1.67, "C9": -0.02, "C10": 0.02, "C11": 0.02, "C12": 0.56, "C13": -0.03, "C14": 0.53, "C15": 1.66, "H1": 0.05, "H2": 0.06, "H3": 0.1, "H4": 0.09, "H5": 0.09, "H6": 0.51, "H7": 0.09, "H8": 0.06, "H9": 0.07, "H10": 0.14, "H11": 0.13, "H12": 0.63, "H13": 0.63, "H14": 0.09, "H15": 0.09, "O1": -1.24, "O2": -1.27, "O3": -1.22, "O4": -1.24, "O5": -1.27}, "mean_basin_volumes_Å3": {"C": 8.8, "H": 5.2, "O": 17.0, "N": 13.6}}, "structure": {"cell": {"a": 4.778, "b": 10.867, "c": 14.112, "alpha": 69.29, "beta": 88.58, "gamma": 85.93}, "sites": [["C", "2i", 0.0187, 0.2727, 0.1898], ["C", "2i", 0.0316, 0.8308, 0.4501], ["C", "2i", 0.0508, 0.3804, 0.4432], ["C", "2i", 0.0631, 0.8563, 0.7783], ["C", "2i", 0.0761, 0.0467, 0.3145], ["C", "2i", 0.101, 0.8019, 0.1452], ["C", "2i", 0.1103, 0.6316, 0.8932], ["C", "2i", 0.1343, 0.2342, 0.9065], ["C", "2i", 0.1549, 0.6192, 0.6242], ["C", "2i", 0.1891, 0.6946, 0.2439], ["C", "2i", 0.2424, 0.8393, 0.5141], ["C", "2i", 0.2704, 0.8839, 0.8342], ["C", "2i", 0.3021, 0.732, 0.6014], ["C", "2i", 0.3117, 0.669, 0.9449], ["C", "2i", 0.4153, 0.7341, 0.2969], ["H", "2i", 0.0116, 0.6681, 0.296], ["H", "2i", 0.036, 0.8943, 0.1563], ["H", "2i", 0.0607, 0.5295, 0.9158], ["H", "2i", 0.1794, 0.2963, 0.2322], ["H", "2i", 0.1767, 0.4643, 0.4302], ["H", "2i", 0.2248, 0.0873, 0.6723], ["H", "2i", 0.1965, 0.534, 0.6924], ["H", "2i", 0.2662, 0.6041, 0.2318], ["H", "2i", 0.2764, 0.8264, 0.0922], ["H", "2i", 0.3469, 0.9811, 0.8149], ["H", "2i", 0.3544, 0.9274, 0.4952], ["H", "2i", 0.3721, 0.1685, 0.0249], ["H", "2i", 0.3547, 0.3172, 0.5851], ["H", "2i", 0.4172, 0.6002, 1.0122], ["H", "2i", 0.464, 0.7392, 0.6512], ["O", "2i", 0.2154, 0.1383, 0.9906], ["O", "2i", 0.238, 0.3413, 0.8745], ["O", "2i", 0.2905, 0.0739, 0.3467], ["O", "2i", 0.4935, 0.6443, 0.3842], ["O", "2i", 0.4824, 0.1586, 0.7371], ["N", "2i", 0.0519, 0.0684, 0.6396], ["N", "2i", 0.1113, 0.2778, 0.5281], ["N", "2i", 0.3885, 0.7926, 0.916]], "relaxed_in": "r²SCAN+rVV10", "starting_structure": "a measured one from the Crystallography Open Database"}, "ground_state": {"method": "r²SCAN+rVV10", "program": "our DFT code", "energy_above_hull_meV_per_atom": 183, "magnetic_order": "none"}, "run_times": {"this_property": ["Our DFT code, r²SCAN+rVV10 single point with Bader charges (76 atoms, 72 k-points): 42 s on 16 vCPUs (Intel Xeon)."]}}